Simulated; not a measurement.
{"formula": "AgAlF5", "space_group": "Immm", "property": "refractive index and optical absorption", "method": {"name": "r²SCAN by independent particles, moved to HSE06's gap, without excitons, local fields, phonons or spin–orbit coupling", "program": "dft", "known_error": "We have no test on magnets, and in our tests on 54 other crystals with direct gaps over 1.2 eV, it missed the refractive index measured below the gap by 3% on average."}, "notes": ["The onsets share the error of HSE06's gap. We have no test on such magnets, and in our tests on 44 magnetic insulators of 3d metals HSE06 missed the measured gap by 0.7 eV on average.", "The remaining notes are on the crystal's structure and ground state.", "r²SCAN can choose the wrong magnetic order, or give one to a crystal that really has none."], "caution": "Some of these results are doubtful; see the notes after them.", "structure": {"cell": {"a": 3.649, "b": 6.439, "c": 7.669}, "sites": [["Ag", "2a", 0, 0, 0], ["Al", "2c", 0.5, 0.5, 0], ["F", "2d", 0.5, 0, 0.5], ["F", "4h", 0, 0.279, 0.5], ["F", "4i", 0, 0, 0.2656]], "relaxed_in": "r²SCAN", "starting_structure": "a calculated one from the Alexandria database"}, "values": {"refractive_index_at_long_wavelengths": 1.54, "electronic_permittivity": 2.38, "refractive_index_at_589_nm": 1.58, "refractive_index_at_589_nm_by_polarisation": {"along a": 1.58, "along b": 1.52, "along c": 1.64}, "birefringence_at_long_wavelengths": 0.107, "birefringence_at_589_nm": 0.119, "abbe_number": 12, "onset_of_direct_absorption_at_1_per_μm_eV": 2.77, "onset_above_band_gap_eV": 0.11, "onset_of_direct_absorption_at_10_per_μm_eV": 3.42, "direct_absorption_at_589_nm_per_μm": 0, "efficiency_of_an_ideal_solar_cell_0.5_μm_thick_by_direct_absorption_percent": 5.7}, "ground_state": {"method": "r²SCAN", "program": "dft", "energy_above_hull_meV_per_atom": 61, "magnetic_order": "antiferromagnetic"}, "notes_on_the_results": {"notes": ["Every transition is moved up by 1.89 eV, which makes the least direct gap 2.77 eV, as in HSE06. The band gap in HSE06 is 2.66 eV, and without phonons nothing is absorbed between the two.", "The transition across r²SCAN's least direct gap is weak: its Kane energy 2|p|²/m is 0.01 eV, as a mean over polarisations (0.03 along a, 0.00 along b and 0.00 along c). No transition at that point up to 3.0 eV higher has a mean Kane energy of 1 eV.", "Some polarisation reaches 1 per μm at 2.77 eV, and at 2.86 eV all of them do, a spread of 0.09 eV. By axis, it is first reached at 2.77 eV along a, 2.79 eV along b and 2.86 eV along c.", "Up to 10 eV, the mean ε₂, smoothed by 0.1 eV, has 5 peaks, of which the lowest in energy and the most prominent are 0.27 at 2.9 eV, 1.2 at 3.5 eV, 1.4 at 5.1 eV and 1.4 at 6.7 eV.", "Sunlight (AM1.5G) offers 4.4 mA/cm² above the band gap of 2.66 eV, of which a film 500 nm thick on a mirror, with no reflection at its front, absorbs 2.6 by direct transitions. With only the radiative loss of a perfect absorber with that gap, a film's efficiency would be 5.7%. That is as uncertain as the absorption near the edge.", "The shift exceeds the gap that it corrects, so the strength of the absorption near the edge is uncertain. Where that absorption is strong, the index is uncertain too, even at long wavelengths. In a magnet one shift for all transitions is crude, and those within an ion's own shell, which colour many such crystals, are missing.", "The order of its spins splits polarisations that the given structure makes alike, so the spread of the onsets is unsure, and the birefringence may owe something to that order.", "The remaining notes are on the crystal's structure and ground state.", "Without a U, the gap in r²SCAN of a compound with moments on an open d shell can be several times too narrow."]}, "run_times": {"this_property": ["HSE06 single point with band energies (14 atoms, 45 k-points, bands at 7 k-points, spin-polarised): 35 s on 16 vCPUs (AMD EPYC).", "r²SCAN single point with independent-particle optics (14 atoms, 250 k-points, 98 bands, k·p interpolation between the k-points, spin-polarised): 44 s on 16 vCPUs (AMD EPYC).", "r²SCAN single point with independent-particle optics (14 atoms, 250 k-points, 1 k-point for the optics, 19 empty bands, spin-polarised): 13 s on 16 vCPUs (AMD EPYC).", "Together these used 25 vCPU-minutes."]}}